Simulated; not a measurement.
{"formula": "Sc2WMn3", "space_group": "C2/m", "property": "relaxed structure and formation energy", "method": {"name": "r²SCAN", "program": "dft", "known_error": "On magnetic metals in our tests, it missed measured formation enthalpies by 0.08 eV per atom and volumes by 2% on average. Its competing phases and elements may have used any of our builds. Put on one zero, their energies agreed within 0.13 meV per atom in nine of ten, but about one magnetic run in fifty ended in another state."}, "notes": ["A learned potential took the relaxation's first steps, and DFT finished it. No distortion of lower symmetry was looked for, except any that an order of spins or orbitals brings, so the crystal may be unstable against one.", "The values with spin–orbit coupling rest on a further run, with no atom moved and the spins started along c. All the others leave it out.", "The hull is built from a list of measured and predicted phases of these elements, in the same method. Most of those were relaxed by a learned potential and then loosely by DFT, which in a few left the potential's cell as it was.", "In our tests the cohesive energies of 22 transition metals missed by 0.4 eV per atom on average, and a compound carries its elements' errors in proportion.", "The states at the Fermi level are averaged over about 0.1 eV.", "A label such as Mn1 counts that element's sites, in the structure's order.", "The formation energy is relative to hcp Sc (ferromagnetic in r²SCAN, unlike the real metal; the moments lower that metal by about 40 meV per Sc atom), bcc W and antiferromagnetic δ-Mn (lower in r²SCAN than its usual form).", "Our list of phases has no other structure of this formula, so none was compared.", "r²SCAN can give a metal moments that are too large, or that the real one lacks, and can choose the wrong order.", "r²SCAN's large moments on Mn made several metals' volumes over 5% too large in our tests."], "caution": "Some of these results are doubtful; see the notes after them.", "values": {"formation_energy_eV_per_atom": 0.007, "energy_above_hull_meV_per_atom": 110, "cohesive_energy_eV_per_atom": 4.28, "band_gap_eV": 0.0, "states_at_fermi_level_per_eV_per_atom": 0.91, "unenhanced_sommerfeld_coefficient_mJ_per_K2_per_mol_of_atoms": 2.14, "density_g_per_cm3": 7.24, "volume_Å3_per_atom": 16.76, "magnetic_order": "antiferromagnetic", "kind_of_order_is_decided_in_this_method": true, "net_moment_μB_per_formula_unit": 0.0, "formation_energy_with_spin_orbit_eV_per_atom": 0.009, "band_gap_with_spin_orbit_eV": 0.0, "states_at_fermi_level_with_spin_orbit_per_eV_per_atom": 0.89, "dimensions_of_bonding": 3, "is_polar": false, "nearest_neighbours_Å": {"W–Mn": 2.57, "Mn–Mn": 2.61, "Sc–Mn": 3.02}, "neighbours": {"Sc": "9 Mn at 3.02 to 3.11 Å, 3 W (2 at 3.05 and 1 at 3.10 Å) and 4 Sc (1 at 3.18, 1 at 3.19 and 2 at 3.21 Å)", "W": "6 Mn (2 at 2.57 and 4 at 2.62 Å) and 6 Sc (4 at 3.05 and 2 at 3.10 Å) [icosahedron]", "Mn1": "2 W at 2.57 Å, 4 Mn at 2.63 Å and 6 Sc (4 at 3.06 and 2 at 3.08 Å) [icosahedron]", "Mn2": "4 Mn (2 at 2.61 and 2 at 2.63 Å), 2 W at 2.62 Å and 6 Sc (2 at 3.02, 2 at 3.04 and 2 at 3.11 Å) [icosahedron]"}, "lowest_mixture_of_other_formulas": [{"formula": "ScMn2", "space_group": "Fd-3m", "share_of_atoms": 0.75, "formation_energy_eV_per_atom": -0.138, "structure_is_by_analogy": true}, {"formula": "W", "share_of_atoms": 0.167}, {"formula": "Sc", "share_of_atoms": 0.083}], "energy_above_that_mixture_meV_per_atom": 110}, "structure": {"cell": {"a": 9.075, "b": 5.211, "c": 5.137, "beta": 124.13}, "sites": [["Sc", "4i", 0.3746, 0, 0.6264], ["W", "2a", 0, 0, 0], ["Mn", "2c", 0, 0, 0.5], ["Mn", "4e", 0.25, 0.25, 0]], "relaxed_in": "r²SCAN", "before_relaxation": {"source": "a calculated one from the Alexandria database", "space_group": "C2/m", "cell": {"a": 8.67, "b": 5.191, "c": 5.01, "beta": 125.19}, "sites": [["Sc", "4i", 0.3763, 0, 0.6251], ["W", "2a", 0, 0, 0], ["Mn", "2c", 0, 0, 0.5], ["Mn", "4e", 0.25, 0.25, 0]]}}, "notes_on_the_results": {"notes": ["A non-collinear magnetic order, of which none was calculated, is likely to be lower.", "In its magnetic order, a distortion shifts atoms by up to 0.06 Å, which is averaged out in the structure that is given."]}, "run_times": {"relaxation_and_ground_state": ["The learned potential PET-OMat, first guess at the structure, which DFT may not use (6 atoms): 9 s on 4 vCPUs (AMD EPYC).", "r²SCAN single point, 4 runs (6 atoms, spin-polarised): from 27 s (105 k-points) to 72 s (8×8×8 k-mesh, light settings) on 4 vCPUs (AMD EPYC), summing to 3.6 min.", "r²SCAN relaxation, 14 runs: from 11 s (6 atoms, 392 k-points, 8 steps) to 72 s (12 atoms, 192 k-points, spin-polarised, 9 steps) on 16 vCPUs (AMD EPYC), summing to 8.1 min.", "r²SCAN single point, 4 runs (6 atoms, light settings): from 17 s (432 k-points, spin-polarised) to 34 s (8×8×8 k-mesh, spin-polarised) on 4 vCPUs (AMD EPYC), summing to 1.7 min.", "r²SCAN single point, 16 runs (spin-polarised): from 9 s (6 atoms, 8×8×8 k-mesh, light settings) to 51 s (12 atoms, 500 k-points) on 16 vCPUs (AMD EPYC), summing to 5.3 min.", "r²SCAN single point with band energies (12 atoms, 500 k-points, bands at 311 k-points, spin-polarised): 80 s on 16 vCPUs (AMD EPYC).", "r²SCAN single point with density of states (12 atoms, 96 k-points, 768-point k-mesh for the density of states, spin-polarised): 30 s on 16 vCPUs (AMD EPYC).", "r²SCAN+SOC single point with density of states (12 atoms, 96 k-points, 768-point k-mesh for the density of states): 81 s on 16 vCPUs (AMD EPYC).", "Together these used 4.8 vCPU-hours."]}}